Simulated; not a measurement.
{"formula": "Ag2HgSnTe3S", "space_group": "Cm", "property": "infrared spectrum", "method": {"name": "r²SCAN+rVV10, from the harmonic vibrations at Γ and the Born charges, with the response to a field in r²SCAN", "program": "dft", "known_error": "In our tests of r²SCAN on 200 measured infrared and Raman lines of 41 crystals, half of the frequencies were within 1.6% and nine in ten within 7%, soft ones worst, but no intensity was compared with a measurement."}, "notes": ["By symmetry, the optical modes are 12A′ + 9A″, seen in both Raman and infrared spectra.", "Only a few kinds of bond are examined in naming a mode's motion, so it may also stretch others.", "The lines are at their harmonic, transverse frequencies. Stability away from Γ wasn't calculated. Intensities are areas, averaged over directions and for a mole of the formula as it's written. A relative one has the largest as 100. Brackets give the direction of the field that is absorbed. Only the main shares of the kinetic energy are given.", "The remaining notes are on the crystal's structure and ground state.", "The ground state's two gaps alone don't show whether spin–orbit coupling has inverted the bands.", "r²SCAN+rVV10 puts Cu's and Ag's filled d levels too high, so such a compound's gap is typically 0.6 to 1.1 eV too narrow, and can close."], "caution": "Some of these results are doubtful; see the notes after them.", "structure": {"cell": {"a": 8.739, "b": 8.94, "c": 7.628, "beta": 124.69}, "sites": [["Ag", "4b", 0, 0.219, 0], ["Hg", "2a", 0.5279, 0, 0.4713], ["Sn", "2a", 0.0243, 0, 0.4622], ["Te", "2a", 0.6351, 0, 0.1879], ["Te", "4b", 0.1214, 0.2446, 0.7298], ["S", "2a", 0.1451, 0, 0.2423]], "relaxed_in": "r²SCAN+rVV10", "starting_structure": "a calculated one from the Open Quantum Materials Database"}, "values": {"infrared_active_lines": 21, "strongest_line_cm-1": null}, "ground_state": {"method": "r²SCAN+rVV10", "program": "dft", "energy_above_hull_meV_per_atom": 46, "magnetic_order": "none"}, "notes_on_the_results": {"notes": ["In r²SCAN+rVV10 the least direct gap is only 0.26 eV, under our limit of 0.3 eV, below which the response to a field may not be converged. So the spectrum's numbers are only as calculated, and none but the number of lines counts as a value.", "The Born charges, as means over directions and each element's atoms, are 1.20 for Ag, 2.87 for Hg, 2.97 for Sn, −1.80 for Te and −2.82 for S. A line's dipole needn't follow from the mean Born charges, since their principal values run from −2.92 to −0.87 for Te and from −4.01 to −2.01 for S.", "The highest longitudinal wave lies at 322 cm⁻¹.", "Spin–orbit coupling may invert the bands, and these values, which leave it out, could then be far off."]}, "run_times": {"this_property": ["r²SCAN+rVV10 finite-difference Γ-point phonons with their ground state (8 atoms, 144 k-points): 7.6 min on 16 vCPUs (Intel Xeon).", "r²SCAN DFPT permittivity and Born charges with their ground state (8 atoms, 144 k-points, 900-point k-mesh for the density and further k-points of its own for the field's response): 3.3 min on 16 vCPUs (Intel Xeon).", "Together these used 2.9 vCPU-hours."]}}